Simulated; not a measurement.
{"film": "amorphous In–Ga–Zn oxide (In:Ga:Zn = 1:1:2)", "defect": "one added F", "method": "Plane-wave PAW DFT in our DFT code, at the one k-point (¼, ¼, ¼) and at the film's own fixed lattice. r²SCAN found the structures, with the middle of a smooth cutoff at 330 eV in the searches and then at 540 eV. HSE06, DD-PBE0 and HISS are single points at those structures, at 510 eV. DD-PBE0 has 1/ε∞ = 0.28 of exact exchange, by the film's calculated ε∞, and HISS is a double range-separated hybrid. An even number of electrons was relaxed without spin, and then tested for a lower magnetic state in r²SCAN, but not in the hybrids. \"HSE06, relaxed\" is no single point, but has each structure converged again in HSE06. At each charge DFT relaxed starting structures about the site. Where a first round of those gave a form of the wanted sort, with an even number of electrons, a learned potential proposed more. The lowest form of that sort was taken, which needn't be the lowest in the cell. Where hops were searched, it then settled, step by step, into any lower minimum that it reaches with its charge kept, either over less than 0.2 eV or, if that minimum is no hop away, by a way no higher than its lowest hop. The film wasn't annealed about it. Only the ion F⁻ was searched, between the film's atoms or in the place of an O that it pushes out. The first starts lay within about 3.5 Å of the chosen O, and were followed wherever they relaxed to. A formation energy has the Fermi level at the same method's conduction edge, counts F from ½F₂ at rest, and has Kumagai and Oba's correction for a charge's images. A site that has no such form, as one that traps nothing, has no value. Two sites that lead to one form count once. Each quantity is over the sites that have it in all the methods shown, if there are at least four, and a method that lacks over a fifth of its sites isn't shown. Any groups are by the metals about the defect's anion, or for a level or a filling about the O that was taken out.", "film's_making": "The film is modelled by 8 cubic, periodic and stoichiometric cells of 162 atoms, with no surface and no hydrogen of their own. A learned potential cooled each from a melt, at 30 K/ps from 1,900 to 700 K, at no pressure. Most compositions were cooled more slowly, but those like this one then tend to crystallise. r²SCAN relaxed the cells to zero pressure, though a cube keeps a shear stress of about 1 GPa, and aged them: it put a vacancy (neutral, and +2) or a proton at each O, or a hydride beside each metal atom, relaxed, undid that and relaxed again, and kept any form that was over 0.04 eV lower with no O–O or metal–metal bond. A wider search can still find lower ones. A sputtered or ALD film isn't made so, and its structure may differ.", "known_errors": {"levels": "At 30 sites of ten such defects in three compositions, r²SCAN's search was repeated with up to twice the starts and other random shakes. Of their 55 forms, 51 kept their energy within 0.05 eV. The other four differed by 0.3 to 0.5 eV (20 to 35% of r²SCAN's mean gap), two each way, so a search can miss a lower form. In cells four times as large, relaxed again in r²SCAN at the lower cutoff and with no new search, 55 formation energies moved by 0.13 eV, and 39 levels by 0.12 (root mean squares; both about 9% of that gap). Those of charged added O, of two holes and of two trapped electrons moved by up to 0.5. At the same structures, 16 r²SCAN levels differed in VASP by 0.04 eV, and 47 formation energies by 0.08 (root mean squares; 3 and 6% of that gap)."}, "lab_check": {"levels": "No energy or level of this defect in an amorphous film was compared with a measurement, so those and their trends with composition are unchecked. In crystals, the enthalpies of making ZnF₂ and GaF₃ from their metals' oxides and F₂, with O₂ given off, were compared with measured ones, at 298 K and with r²SCAN's harmonic modes. HSE06's were 2.5% off (0.05 eV for each F; a root mean square), within our bar of 0.2 eV, r²SCAN's and DD-PBE0's 3%, and HISS's 6%. HSE06's gap of amorphous InGaZnO₄ is 21% under measured ones, and DD-PBE0's and HISS's are 8 to 9% over."}, "density_g/cm³": 5.67, "sites": "16 in 8 cells, each an O that was chosen at random, apart from its cell's others", "of_which_had_their_hops_searched,_and_so_could_settle_lower": 15, "mean_gap_eV": {"r²SCAN": 1.36, "HSE06": 2.49, "DD-PBE0": 3.48, "HISS": 3.4, "HSE06, relaxed": 2.54}, "the formation energy at charge −1, in eV": {"sites": 15, "mean": {"r²SCAN": -3.24, "HSE06": -3.22, "DD-PBE0": -3.68, "HISS": -3.84, "HSE06, relaxed": -3.24}, "standard_deviation": {"r²SCAN": 0.29, "HSE06": 0.31, "DD-PBE0": 0.32, "HISS": 0.35, "HSE06, relaxed": 0.31}, "most": {"r²SCAN": -2.71, "HSE06": -2.64, "DD-PBE0": -3.13, "HISS": -3.25, "HSE06, relaxed": -2.67}, "HSE06's_mean_by_the_metals": {"In2Zn": "-3.33 at 3 sites", "InZn2": "-3.44 at 3 sites"}}}